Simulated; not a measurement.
{"material": "amorphous Ge₄₄Te₂₉Se₂₇", "family": "selector and phase-change alloys", "design": {"base": "Ge", "second": "Se", "second_percent": 27, "third": "Te", "third_percent": 29, "fourth": null, "fourth_percent": 0}, "nominal_atomic_percent": {"Ge": 44.0, "Se": 27.0, "Te": 29.0}, "method": "One cell of this glass, which learned potentials quenched from the melt and DFT then relaxed. One cell's values scatter about the glass's. The melts were cooled under a load, which was chosen to bring six trial glasses near their measured densities. So fast a quench leaves more disorder than a real glass has, and the composition may really crystallise or unmix. VASP then calculated the cells in r²SCAN+rVV10 at one k-point, without spin. A cell counts as relaxed if no force is over 0.15 eV/Å. A learned potential proposes how the ions follow a strain or a field, and directions in which it slides are pinned. That can leave one cell's modulus a fifth too high. The moduli are Voigt's averages, an upper bound. Neighbours are counted within 0.4 Å of the sum of their covalent radii but not across four-membered rings, and their means are over the atoms. The mean bond length averages each kind of bond's median. The formation energy is from the elements' crystals and molecules, whose runs had their own cutoff and k-meshes, with no correction. The electrons' responses are plain r²SCAN's. The spectrum is of independent electrons on a finer mesh, with the empty bands raised by HSE06's shift. Tauc's line is fitted where α is 100,000 to 400,000 per cm. The index is at 1550 nm, from that spectrum alone. The index leaves out the defects' absorption, below the Tauc gap or under 0.25 eV in r²SCAN. A nearly gapless cell's index can be a fifth from the others'.", "check_against_measurements": {"summary": "Against measurements on chalcogenide films and glasses, this method's mean error, and its root-mean-square error in a change, were: density 3% low and 4% (32 cases, and 1 with no value); Young's modulus 14% low and 20% (32 cases); index 7% high and 11% (18 cases); dielectric constant κ 4% high and 24% (8 cases, and 2 with no value); Tauc gap 22% low and 29% (27 cases). Over amorphous materials of all sorts, they were 1% high and 2% for 50 bond lengths, and 1% high and 13% for 53 coordination numbers. Between like materials the Tauc gap did no better than predicting no change. There were too few cases to judge dielectric constant κ. No formation energy or thermal conductivity was compared.", "properties": {"density": {"bar": "met", "least_change_taken_as_resolved": "10%"}, "Young's modulus": {"bar": "missed, with an error in a change of 20%, against a bar of 13% and 44% for predicting no change", "least_change_taken_as_resolved": "22%"}, "refractive index": {"bar": "missed, with an error in a change of 11%, against a bar of 3.5% and 22% for predicting no change", "least_change_taken_as_resolved": "13%"}, "mean bond length": {"bar": "missed, with an error in a change of 2.7% among films, against a bar of 2% and 22% for predicting no change", "least_change_taken_as_resolved": "4%"}, "mean coordination number": {"bar": "missed, with an error in a change of 13% (15% among films), against a bar of 10% and 69% for predicting no change", "least_change_taken_as_resolved": "17%"}}, "failed": {"Tauc gap, between like materials": "an error in a change of 29%, against a bar of 9% and 24% for predicting no change"}}, "doubts": ["Its gap in r²SCAN is under 0.25 eV on the spectrum's finer mesh, and defect levels often inflate such a cell's ε∞, which here is 13.5."], "atoms_in_the_cell": {"Ge": 44, "Se": 27, "Te": 29}, "density_g_per_cm3": 5.109, "youngs_modulus_gpa": 28.192, "mean_coordination": 2.92, "mean_bond_length_angstrom": 2.583, "formation_energy_ev_per_atom": -0.048, "static_dielectric_constant": 23.756, "refractive_index": 4.053, "tauc_gap_ev": 0.464, "bulk_modulus_gpa": 19.83, "shear_modulus_gpa": 11.16, "electronic_dielectric_constant": 13.468, "hse06_gap_between_levels_at_gamma_ev": 0.744, "failures": [], "structure_from_the_learned_potential": {"cubic_cell_side_angstrom": 14.307, "positions_angstrom": {"Ge": [[8.307, 4.913, 3.452], [6.263, 10.353, 11.149], [14.192, 10.001, 4.408], [8.439, 14.072, 10.924], [1.026, 3.917, 5.205], [8.367, 7.651, 12.081], [6.53, 11.187, 4.45], [2.317, 6.858, 9.358], [8.177, 0.453, 3.058], [9.334, 1.18, 14.145], [10.075, 10.622, 3.883], [5.416, 7.591, 3.089], [1.949, 3.345, 10.99], [12.5, 5.946, 6.703], [8.569, 2.255, 10.644], [9.709, 10.292, 9.65], [0.469, 1.838, 8.193], [4.315, 12.29, 8.029], [0.972, 0.476, 12.726], [13.012, 6.926, 1.058], [5.07, 9.408, 13.637], [14.205, 9.385, 8.728], [5.794, 7.366, 0.628], [7.07, 7.892, 8.573], [3.891, 10.499, 1.258], [1.154, 13.073, 9.917], [2.603, 9.22, 8.27], [2.153, 13.878, 5.741], [8.292, 4.64, 0.818], [6.865, 12.972, 14.009], [0.94, 2.803, 1.147], [5.555, 3.016, 8.899], [8.205, 1.932, 6.563], [0.49, 6.206, 12.197], [4.458, 6.005, 6.43], [3.59, 14.04, 2.709], [11.908, 11.392, 6.859], [8.182, 12.828, 7.246], [0.199, 11.982, 7.873], [13.288, 9.412, 13.032], [1.246, 8.827, 14.043], [2.981, 2.584, 8.59], [12.73, 8.979, 2.476], [12.451, 4.459, 3.537]], "Se": [[10.38, 1.175, 1.923], [1.501, 10.469, 1.44], [2.885, 1.877, 12.638], [6.456, 3.236, 11.108], [3.004, 8.868, 12.487], [12.219, 7.258, 13.127], [7.188, 10.456, 8.839], [6.276, 7.442, 10.959], [11.757, 4.927, 1.324], [4.218, 12.828, 0.714], [13.705, 6.277, 4.467], [3.644, 10.723, 9.863], [12.868, 9.083, 6.563], [4.509, 9.881, 3.554], [14.13, 14.233, 6.695], [10.597, 8.368, 3.363], [2.313, 11.395, 6.657], [9.792, 13.152, 9.202], [1.44, 13.361, 3.456], [3.147, 14.266, 9.195], [2.521, 5.184, 7.596], [9.626, 13.399, 12.94], [14.046, 3.922, 11.81], [8.916, 9.981, 12.061], [14.115, 0.749, 0.407], [6.469, 0.958, 7.933], [13.414, 3.478, 6.864]], "Te": [[6.9, 2.858, 4.376], [6.626, 5.002, 7.502], [9.286, 10.392, 6.368], [8.46, 7.425, 0.454], [3.124, 2.164, 5.847], [5.577, 4.801, 0.454], [7.527, 7.227, 4.577], [9.665, 3.148, 8.425], [9.915, 7.566, 8.591], [10.366, 4.354, 5.089], [8.204, 11.554, 2.306], [13.965, 6.77, 9.353], [12.591, 10.494, 10.726], [3.703, 5.796, 3.953], [4.814, 8.546, 6.879], [12.204, 10.825, 0.596], [13.873, 2.258, 3.513], [1.665, 12.332, 12.342], [6.786, 1.293, 0.379], [9.756, 0.097, 5.565], [13.668, 0.655, 10.519], [3.48, 2.227, 2.149], [3.277, 5.522, 11.512], [5.307, 13.589, 4.646], [1.263, 6.358, 0.751], [6.006, 13.28, 11.372], [12.334, 12.053, 4.169], [10.287, 2.966, 12.494], [9.93, 5.985, 10.816]]}}, "structure_relaxed_by_dft": {"cubic_cell_side_angstrom": 14.317, "positions_angstrom": {"Ge": [[8.319, 5.035, 3.477], [6.325, 10.456, 11.258], [14.238, 9.758, 4.53], [8.533, 14.164, 11.032], [0.932, 3.935, 5.307], [8.449, 7.738, 12.141], [6.699, 11.098, 4.323], [2.455, 6.937, 9.345], [8.281, 0.565, 3.077], [9.366, 1.294, 14.188], [10.189, 10.516, 3.884], [5.425, 7.653, 3.037], [2.128, 3.304, 11.016], [12.422, 5.786, 6.86], [8.478, 2.332, 10.7], [9.526, 10.349, 9.537], [0.323, 1.71, 8.464], [3.959, 12.645, 7.085], [0.825, 0.389, 12.544], [13.136, 6.745, 1.115], [5.159, 9.491, 13.632], [14.118, 9.376, 8.828], [5.87, 7.399, 0.578], [6.799, 7.922, 8.638], [3.876, 10.572, 1.2], [1.831, 12.416, 9.859], [2.373, 9.243, 7.978], [2.313, 14.092, 5.814], [8.349, 4.71, 0.828], [6.696, 13.0, 14.233], [0.793, 2.741, 1.158], [5.4, 3.079, 8.908], [8.215, 1.973, 6.654], [0.665, 6.146, 12.144], [4.375, 6.132, 6.373], [3.757, 14.197, 2.74], [11.867, 11.462, 6.855], [8.129, 12.932, 7.217], [0.102, 12.03, 8.055], [13.305, 9.213, 13.018], [1.31, 8.769, 14.052], [2.83, 2.311, 8.692], [12.802, 8.824, 2.49], [12.418, 4.393, 3.648]], "Se": [[10.457, 1.351, 1.929], [1.478, 10.468, 1.417], [2.868, 1.658, 12.561], [6.342, 3.255, 11.126], [3.085, 8.861, 12.494], [12.396, 6.966, 13.154], [7.052, 10.563, 8.861], [6.358, 7.41, 11.089], [11.803, 4.794, 1.401], [4.112, 12.976, 0.658], [13.654, 6.227, 4.626], [3.534, 10.712, 9.569], [12.737, 9.096, 6.705], [4.514, 9.983, 3.485], [0.026, 14.249, 6.74], [10.683, 8.23, 3.472], [1.822, 11.186, 6.447], [9.746, 13.219, 9.21], [1.658, 13.443, 3.577], [3.41, 14.215, 9.211], [2.444, 5.306, 7.511], [9.801, 13.562, 12.992], [14.199, 3.852, 11.607], [8.8, 10.14, 12.05], [14.171, 0.59, 0.369], [6.459, 1.01, 7.997], [13.372, 3.355, 6.977]], "Te": [[6.97, 2.878, 4.406], [6.527, 5.055, 7.472], [9.214, 10.492, 6.344], [8.567, 7.506, 0.531], [3.142, 2.276, 5.935], [5.68, 4.836, 0.297], [7.475, 7.377, 4.63], [9.642, 3.216, 8.518], [9.588, 7.547, 8.434], [10.34, 4.42, 5.201], [8.383, 11.51, 2.218], [14.047, 6.77, 9.435], [12.43, 10.352, 10.849], [3.644, 5.912, 3.878], [4.691, 8.705, 6.688], [12.105, 10.564, 0.544], [13.84, 2.178, 3.584], [1.667, 12.263, 12.42], [6.806, 1.381, 0.462], [9.805, 0.166, 5.618], [13.383, 0.493, 10.506], [3.412, 2.356, 2.187], [3.478, 5.421, 11.485], [5.603, 13.63, 4.526], [1.404, 6.278, 0.77], [6.106, 13.287, 11.54], [12.505, 11.9, 4.133], [10.055, 3.246, 12.597], [10.227, 6.362, 10.776]]}}, "run_times": ["melt and quench on a learned NEP in LAMMPS, and an anneal on PET-MAD-S 1.6, 6 runs (100 atoms): 809 to 1,395 s each on 4 vCPUs (AMD EPYC).", "r²SCAN+rVV10 relaxation in VASP, 6 runs (100 atoms): 418 to 1,923 s each on 16 vCPUs (AMD EPYC).", "r²SCAN response to a field in VASP, 4 runs (100 atoms): 2,069 to 4,781 s each on 16 vCPUs (AMD EPYC).", "r²SCAN+rVV10 force constants in VASP, 4 runs (100 atoms): 441 to 720 s each on 16 vCPUs (AMD EPYC, Intel Xeon).", "r²SCAN+rVV10 elastic constants in VASP, 6 runs (100 atoms): 700 to 1,293 s each on 16 vCPUs (AMD EPYC).", "HSE06 levels in VASP, 4 runs (100 atoms): 196 to 257 s each on 16 vCPUs (AMD EPYC, Intel Xeon).", "r²SCAN optical spectrum in VASP, 4 runs (100 atoms): 615 to 1,130 s each on 16 vCPUs (AMD EPYC)."]}